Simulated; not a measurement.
{"material": "amorphous Ge₃₉As₃₁Te₃₀", "family": "selector and phase-change alloys", "design": {"base": "Te", "second": "Ge", "second_percent": 39, "third": "As", "third_percent": 31, "fourth": null, "fourth_percent": 0}, "nominal_atomic_percent": {"As": 31.0, "Ge": 39.0, "Te": 30.0}, "method": "A learned potential (a NEP) cooled 6 melts of about 100 atoms (starting temperature 1200 K) at 0.7 K/ps, under 0.3 GPa, and another, PET-MAD, annealed them. r²SCAN+rVV10 then relaxed each glass's atoms and volume at 0 K. The melts were cooled under a load, which was chosen to bring six trial glasses near their measured densities. So fast a quench leaves more disorder than a real glass has, and the composition may really crystallise or unmix. The cells were relaxed in r²SCAN+rVV10 at one k-point, without spin, first by VASP and then more tightly by our DFT code, which moved a cell's atoms by up to 0.66 Å. The density, the neighbours, the spectrum and HSE06's levels are our DFT code's, of the cells as it left them. The moduli, the formation energy and any dielectric constant are VASP's, of the cells as VASP had left them. A cell counts as relaxed if no force is over 0.15 eV/Å. A learned potential proposes how the ions follow a strain or a field, and directions in which it slides are pinned. That can leave one cell's modulus a fifth too high. The moduli are Voigt's averages, an upper bound. Neighbours are counted within 0.4 Å of the sum of their covalent radii but not across four-membered rings, and their means are over the atoms. The mean bond length averages each kind of bond's median. The formation energy is from the elements' crystals and molecules, whose runs had their own cutoff and k-meshes, with no correction. The electrons' responses are plain r²SCAN's. The spectrum is our DFT code's, of independent electrons on a 2×2×2 mesh, with the empty bands raised by HSE06's shift. Tauc's line is fitted where α is 100,000 to 400,000 per cm. The index is at 1550 nm, from that spectrum alone. The index leaves out the defects' absorption, below the Tauc gap or under 0.25 eV in r²SCAN. A nearly gapless cell's index can be a fifth from the others'. In plain r²SCAN the mean gap of the cells is 0.38 eV at Γ, but 0.17 eV on the spectrum's mesh, so a gap at Γ can overstate a cell's band gap.", "check_against_measurements": {"summary": "Against measurements on chalcogenide films and glasses, this method's mean error, and its root-mean-square error in a change, were: density 3% low and 4% (32 cases, and 1 with no value); Young's modulus 14% low and 20% (32 cases); index 7% high and 11% (18 cases); dielectric constant κ 4% high and 24% (8 cases, and 2 with no value); Tauc gap 22% low and 29% (27 cases). Over amorphous materials of all sorts, they were 1% high and 2% for 50 bond lengths, and 1% high and 13% for 53 coordination numbers. Between like materials the Tauc gap did no better than predicting no change. There were too few cases to judge dielectric constant κ. No formation energy or thermal conductivity was compared. The check didn't have our DFT code's relaxation, spectra and levels, so the errors with those are untested.", "properties": {"density": {"bar": "met", "least_change_taken_as_resolved": "10%"}, "Young's modulus": {"bar": "missed, with an error in a change of 20%, against a bar of 13% and 44% for predicting no change", "least_change_taken_as_resolved": "22%"}, "refractive index": {"bar": "missed, with an error in a change of 11%, against a bar of 3.5% and 22% for predicting no change", "least_change_taken_as_resolved": "13%"}, "mean bond length": {"bar": "missed, with an error in a change of 2.7% among films, against a bar of 2% and 22% for predicting no change", "least_change_taken_as_resolved": "4%"}, "mean coordination number": {"bar": "missed, with an error in a change of 13% (15% among films), against a bar of 10% and 69% for predicting no change", "least_change_taken_as_resolved": "17%"}}, "failed": {"Tauc gap, between like materials": "an error in a change of 29%, against a bar of 9% and 24% for predicting no change"}}, "density_g_per_cm3": {"mean": 5.326, "standard_error": 0.037, "cells": 6}, "youngs_modulus_gpa": null, "refractive_index": {"mean": 4.684, "standard_error": 0.049, "cells": 6}, "tauc_gap_ev": {"mean": 0.423, "standard_error": 0.057, "cells": 6}, "mean_coordination": {"mean": 3.11, "standard_error": 0.015, "cells": 6}, "mean_bond_length_angstrom": {"mean": 2.568, "standard_error": 0.003, "cells": 6}, "formation_energy_ev_per_atom": {"mean": 0.09, "standard_error": 0.003, "cells": 6}, "reuss_lower_bound_on_youngs_modulus_gpa": null, "neighbours": {"As": {"As": {"number": 1.086, "median_distance_angstrom": 2.476}, "Ge": {"number": 1.812, "median_distance_angstrom": 2.488}, "Te": {"number": 0.242, "median_distance_angstrom": 2.643}}, "Ge": {"As": {"number": 1.44, "median_distance_angstrom": 2.488}, "Ge": {"number": 0.786, "median_distance_angstrom": 2.514}, "Te": {"number": 1.513, "median_distance_angstrom": 2.671}}, "Te": {"As": {"number": 0.25, "median_distance_angstrom": 2.643}, "Ge": {"number": 1.967, "median_distance_angstrom": 2.671}, "Te": {"number": 0.044, "median_distance_angstrom": 2.932}}}, "spectrum": {"note": "Near and below the gap it includes the defect states that so fast a quench leaves. There one cell's transition can dominate, and so coarse a mesh can exaggerate it. Points that those lowest transitions dominate are left out.", "photon_energy_ev": [0.9, 1.4, 1.9, 2.4, 2.9, 3.4], "epsilon_2": [8.643, 11.279, 13.709, 14.837, 16.136, 16.562]}, "each_cells_hse06_gap_between_levels_at_gamma_ev": [0.673, 0.455, 0.661, 0.584, 0.477, 0.643], "hse06_shift_of_the_spectrum_ev": 0.268, "each_cells_refractive_index": [4.551, 4.855, 4.793, 4.635, 4.738, 4.56], "notes_on_the_results": {"why_null": "Values of youngs_modulus_gpa and reuss_lower_bound_on_youngs_modulus_gpa that aren't known to be sound are left out.", "remarks": ["Cell 1 gave no response to a field. As VASP had left it, its Born charges missed their sum rule by over 0.1 e an atom, as a stalled run's can, and it is left out.", "Cell 2 gave no response to a field. As VASP had left it, its gap in r²SCAN is under 0.25 eV, which is too narrow for a finite field.", "Cell 3 gave no response to a field. As VASP had left it, its Born charges missed their sum rule by over 0.1 e an atom, as a stalled run's can, and it is left out.", "Cell 4 gave no response to a field. As VASP had left it, its gap in r²SCAN is under 0.25 eV, which is too narrow for a finite field.", "HSE06's highest filled and lowest empty levels at Γ may be a defect's.", "HSE06's shift is how much further apart it puts the six levels on each side of the gap, on average, than r²SCAN does.", "Tauc's line is fitted to the cells' mean r²SCAN spectrum of independent electrons, raised by HSE06's shift, where α is 100,000 to 400,000 cm⁻¹.", "The cells that have a spectrum have a mean density of 5.326 g/cm³.", "These cells' mean spectrum absorbs at the index's wavelength (α is about 60,000 cm⁻¹), so that figure is the real part."]}, "run_times": ["melt and quench on a learned NEP in LAMMPS, and an anneal on PET-MAD-S 1.6, 6 runs (97 to 103 atoms): 683 to 1,017 s each on 4 vCPUs (AMD EPYC, Intel Xeon).", "r²SCAN+rVV10 relaxation in our DFT code, 6 runs (97 to 103 atoms): 56 to 203 s each on 8 vCPUs (AMD EPYC).", "r²SCAN optical spectrum and HSE06 levels in our DFT code, 6 runs (97 to 103 atoms): 110 to 160 s each on 16 vCPUs (AMD EPYC, Intel Xeon)."]}